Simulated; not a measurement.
{"series": "Cr on Si's site in different crystals, at a charge of +1, as a scatterer of heat", "what_changes": "the host, in order of its own conductivity", "about": "These values are gathered from the members' own records, and the series may have further members that aren't given here. A pair of members is compared in the methods that have both. The methods disagree on it if two put it in opposite orders, each by more than any stated margin, and it's otherwise too close to tell if one is within that margin. Signs are counted likewise. A percentage is null where the mean size is within the margin. Agreement between methods doesn't show that they're right.", "quantities": [{"quantity": "the thermal resistivity that 1e20 defects per cm³ add at 300 K, in m K/kW", "methods_and_checks": ["Each value is from VASP's force constants in that method, our T-matrix for one defect, and phono3py's Boltzmann equation, with our own sum over the three lowest branches. HSE06 and PBEsol take part of their force constants from r²SCAN, so the three aren't independent. Scattering by free carriers is left out, and for dopants that give them the measured added resistivity is typically four times r²SCAN's. For other impurities r²SCAN's is typically off by a factor of 1.6, either way. Both missed our pass mark of 1.5. Defects nearly always lower the conductivity, so the tally of signs says little here."], "members": [{"member": "4H-SiC", "note": "It's rough in every method, for a reason that its own record gives. It's at 2b (0.3333, 0.6667, 0.25).", "r²SCAN": 1.87, "HSE06": 1.85, "PBEsol": 2.01}, {"member": "3C-SiC", "r²SCAN": 1.81}]}, {"quantity": "the fall in the conductivity, as a mean over directions, at 300 K with 1e20 defects per cm³, in per cent", "methods_and_checks": ["Each value is from VASP's force constants in that method, our T-matrix for one defect, and phono3py's Boltzmann equation, with our own sum over the three lowest branches. HSE06 and PBEsol take part of their force constants from r²SCAN, so the three aren't independent. Scattering by free carriers is left out, and for dopants that give them the measured added resistivity is typically four times r²SCAN's. For other impurities r²SCAN's is typically off by a factor of 1.6, either way. Both missed our pass mark of 1.5. Defects nearly always lower the conductivity, so the tally of signs says little here."], "members": [{"member": "4H-SiC", "note": "It's rough in every method, for a reason that its own record gives. It's at 2b (0.3333, 0.6667, 0.25).", "r²SCAN": 43.6, "HSE06": 45.6, "PBEsol": 45.5}, {"member": "3C-SiC", "r²SCAN": 46.3}]}, {"quantity": "the guest's mean stiffness against being moved alone, as a change in per cent from that of the atom that it replaces", "methods_and_checks": ["Each value is from VASP's force constants in that method, our T-matrix for one defect, and phono3py's Boltzmann equation, with our own sum over the three lowest branches. HSE06 and PBEsol take part of their force constants from r²SCAN, so the three aren't independent. Scattering by free carriers is left out, and for dopants that give them the measured added resistivity is typically four times r²SCAN's. For other impurities r²SCAN's is typically off by a factor of 1.6, either way. Both missed our pass mark of 1.5."], "members": [{"member": "4H-SiC", "note": "It's rough in every method, for a reason that its own record gives. It's at 2b (0.3333, 0.6667, 0.25).", "r²SCAN": -4.0, "HSE06": -6.0, "PBEsol": -2.0}, {"member": "3C-SiC", "r²SCAN": -5.0}]}]}